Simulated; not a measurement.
{"formula": "SrCa2Br6", "space_group": "C2/m", "property": "one free layer's structure and bands, and the energy to peel it off the crystal", "method": {"name": "r²SCAN+rVV10, with HSE06 for the gap that is marked so", "program": "dft", "known_error": "In our tests its exfoliation energies lay within the wide scatter of measurements for three crystals and 35% under the one measurement for a fourth, the gaps of 11 monolayers were on average a fifth narrower than tunnelling spectra give on a substrate (which itself narrows them), and the ionisation energies of three dichalcogenides were within 0.15 eV of the usual values on a substrate, so that with the narrow gaps their affinities came out 0.4 to 0.6 eV too large, while wide-gap BN's ionisation energy was 1.5 eV too small. Those tests were all without HSE06."}, "notes": ["Here k is in the reciprocal vectors of the layer's cell.", "The layer's values leave out spin–orbit coupling.", "The shortest contact between the crystal's layers is Br–Br.", "The layer was relaxed with about 14 Å of vacuum between its images, keeping its symmetry, and wasn't tested for distortions or unstable vibrations. Its cell is converged to about 0.3% by its stress, with any steps made between relaxations in fixed cells.", "The space group and the ground state are the bulk crystal's, as are the sizes of the errors in the later notes, though their warnings about the method hold for the layer too.", "The remaining notes are on the crystal's structure and ground state.", "The gap of a halide in r²SCAN+rVV10 is typically 25 to 35% too narrow, by our tests."], "caution": "Some of these results are doubtful; see the notes after them.", "structure": {"free_layer": {"layer_group_in_its_standard_setting": "c2/m11", "cell": {"a": 4.314, "b": 11.45, "gamma": 100.86}, "columns": ["element", "x", "y", "height_Å"], "atoms": [["Sr", 0.0, 0.0, 0.0], ["Ca", 0.3309, 0.6618, -0.002], ["Ca", 0.6691, 0.3382, 0.002], ["Br", 0.5618, 0.1235, -1.603], ["Br", 0.8835, 0.767, -1.564], ["Br", 0.2223, 0.4445, -1.544], ["Br", 0.7778, 0.5555, 1.544], ["Br", 0.1165, 0.233, 1.564], ["Br", 0.4382, 0.8765, 1.603]], "relaxed_in": "r²SCAN+rVV10"}, "bulk_crystal": {"cell": {"a": 17.518, "b": 4.342, "c": 7.985, "beta": 95.13}, "sites": [["Sr", "2a", 0, 0, 0], ["Ca", "4i", 0.3318, 0, 0.6597], ["Br", "4i", 0.1724, 0, 0.0985], ["Br", "4i", 0.167, 0, 0.5847], ["Br", "4i", 0.4964, 0, 0.7364]], "relaxed_in": "r²SCAN+rVV10", "starting_structure": "a calculated one from the Alexandria database"}}, "values": {"exfoliation_energy_meV_per_Å2": 9.8, "exfoliation_energy_meV_per_atom": 54, "layer_band_gap_eV": 5.61, "layer_gap_is_direct": null, "layer_least_direct_gap_eV": 5.63, "layer_least_direct_gap_at": "k = (0, 0.5)", "layer_band_gap_hse06_eV": 6.38, "layer_ionisation_energy_eV": 7.96, "layer_electron_affinity_eV": 2.35, "layer_magnetic_order": "none", "layer_thickness_between_outermost_nuclei_Å": 3.21, "layer_strain_when_freed_percent": {"least": -0.7, "greatest": -0.6}, "layer_spacing_in_the_crystal_Å": 6.16, "shortest_contact_between_layers_Å": 3.79}, "ground_state": {"method": "r²SCAN+rVV10", "program": "dft", "energy_above_hull_meV_per_atom": 25, "magnetic_order": "none"}, "notes_on_the_results": {"notes": ["The layer's gap comes out indirect, with its valence top at a point near k = (0.13, 0.43) and its conduction bottom at k = (0, 0.5), but by under 0.1 eV, too little for the method to settle.", "In HSE06, by the DFT code, at the same positions and without spin–orbit coupling, the layer's gap is 6.38 eV, direct or nearly so. The crystal's gap in HSE06 is 5.66 eV."]}, "run_times": {"this_property": ["r²SCAN+rVV10 single point, 14 runs (9 atoms): from 8 s to 21 s (both of those: 60 k-points) on 4 vCPUs, summing to 2.8 min.", "r²SCAN+rVV10 relaxation in a fixed cell, 4 runs (9 atoms, 12 k-points, cell with vacuum): from 7 s (4 steps) to 13 s (5 steps) on 16 vCPUs, summing to 38 s.", "r²SCAN+rVV10 single point with band energies, 2 runs (9 atoms, 12 k-points, cell with vacuum): 8 s (bands at 37 k-points) and 14 s (bands at 53 k-points) on 16 vCPUs (AMD EPYC).", "HSE06 single point with band energies (9 atoms, 10 k-points, bands at 8 k-points, cell with vacuum): 31 s on 32 vCPUs (Intel Xeon).", "HSE06 single point with band energies (9 atoms, 25 k-points, bands at 3 k-points): 15 s on 16 vCPUs (Intel Xeon).", "Together these used 48 vCPU-minutes."]}}